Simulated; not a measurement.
{"formula": "K2HI2O6Cl", "space_group": "Pca2_1", "property": "electric field gradients and quadrupole couplings", "method": {"name": "r²SCAN", "program": "dft", "known_error": "In our tests on 74 crystals, 83 quadrupole couplings of various elements lay typically 10% from the measured ones, and within 25% four times in five, though small ones can be far off."}, "notes": ["The gradients are for atoms at rest. Vzz is the tensor's principal value of largest size. A coupling is the size of eQVzz/h, for the isotope's tabulated quadrupole moment Q (Stone, IAEA, INDC(NDS)-0833, 2021). A site's number counts its element's sites in the structure's order.", "Spin–orbit coupling is left out, which can move the gradients at and beside I. In our tests it moved some heavy elements' by next to nothing, and Bi's in Bi₂Se₃ by over half.", "Our tests had no ²H. Where water or a CH₃, NH₃ or NH₄ group turns, a measured coupling is an average, and can be far smaller.", "The remaining notes are on the crystal's structure and ground state.", "The gap in r²SCAN is typically 20 to 30% too narrow, by our tests."], "caution": "Some of these results are doubtful; see the notes after them.", "structure": {"cell": {"a": 15.07, "b": 6.55, "c": 8.596}, "sites": [["K", "4a", 0.0169, 0.0226, 0], ["K", "4a", 0.2331, 0.5604, 0.0103], ["H", "4a", 0.1034, 0.2858, 0.7366], ["I", "4a", 0.0359, 0.4996, 0.2647], ["I", "4a", 0.2178, 0.0622, 0.2721], ["Cl", "4a", 0.1246, 0.7783, 0.7276], ["O", "4a", 0.038, 0.2623, 0.7255], ["O", "4a", 0.0559, 0.4438, 0.0632], ["O", "4a", 0.1137, 0.1876, 0.3321], ["O", "4a", 0.1299, 0.6595, 0.3057], ["O", "4a", 0.1939, 0.0139, 0.0702], ["O", "4a", 0.2135, 0.2882, 0.7545]], "relaxed_in": "r²SCAN", "starting_structure": "a calculated one from the Materials Project"}, "values": {"sites": {"K1": {"Vzz_1e21_V_per_m2": -1.22, "asymmetry": 0.58, "isotope": "39K", "quadrupole_coupling_size_MHz": 1.78, "highest_NQR_line_MHz": 0.937}, "K2": {"Vzz_1e21_V_per_m2": 1.29, "asymmetry": 0.13, "isotope": "39K", "quadrupole_coupling_size_MHz": 1.88, "highest_NQR_line_MHz": 0.941}, "H": {"Vzz_1e21_V_per_m2": 2.77, "asymmetry": 0.12, "isotope": "2H", "quadrupole_coupling_size_MHz": 0.192, "highest_NQR_line_MHz": 0.149}, "I1": {"Vzz_1e21_V_per_m2": -56.8, "asymmetry": 0.56, "isotope": "127I", "quadrupole_coupling_size_MHz": 945, "highest_NQR_line_MHz": 269}, "I2": {"Vzz_1e21_V_per_m2": -53.0, "asymmetry": 0.15, "isotope": "127I", "quadrupole_coupling_size_MHz": 882, "highest_NQR_line_MHz": 264}, "Cl": {"Vzz_1e21_V_per_m2": 5.77, "asymmetry": 0.14, "Vzz_axis": "towards a neighbouring I", "isotope": "35Cl", "quadrupole_coupling_size_MHz": 11.4, "highest_NQR_line_MHz": 5.71}, "O1": {"Vzz_1e21_V_per_m2": -12.1, "asymmetry": 0.94, "isotope": "17O", "quadrupole_coupling_size_MHz": 7.49, "highest_NQR_line_MHz": 2.0}, "O2": {"Vzz_1e21_V_per_m2": 15.2, "asymmetry": 0.1, "isotope": "17O", "quadrupole_coupling_size_MHz": 9.39, "highest_NQR_line_MHz": 2.81}, "O3": {"Vzz_1e21_V_per_m2": 13.7, "asymmetry": 0.11, "isotope": "17O", "quadrupole_coupling_size_MHz": 8.47, "highest_NQR_line_MHz": 2.54}, "O4": {"Vzz_1e21_V_per_m2": 15.0, "asymmetry": 0.06, "isotope": "17O", "quadrupole_coupling_size_MHz": 9.27, "highest_NQR_line_MHz": 2.78}, "O5": {"Vzz_1e21_V_per_m2": 14.4, "asymmetry": 0.13, "isotope": "17O", "quadrupole_coupling_size_MHz": 8.9, "highest_NQR_line_MHz": 2.66}, "O6": {"Vzz_1e21_V_per_m2": 14.7, "asymmetry": 0.12, "isotope": "17O", "quadrupole_coupling_size_MHz": 9.11, "highest_NQR_line_MHz": 2.72}}}, "ground_state": {"method": "r²SCAN", "program": "dft", "energy_above_hull_meV_per_atom": 0, "magnetic_order": "none"}, "notes_on_the_results": {"notes": ["Among the atoms of Cl, Vzz lies along 4 different directions.", "By Löwdin's projections, Cl's p orbital along the axis of Vzz holds 1.84 electrons, and the two across it 1.94 each on average. These counts move charge from anions to cations, so they compare only between sites with like neighbours, and to about 0.03 electron. In our tests an imbalance of under 0.2 electron followed the gradient poorly.", "Where the asymmetry is near 1, Vzz's sign and axis say little."]}, "run_times": {"this_property": ["r²SCAN single point with electric field gradients (48 atoms, 48 k-points): 33 s on 16 vCPUs (AMD EPYC).", "r²SCAN single point (48 atoms, 48 k-points): 56 s on 16 vCPUs (AMD EPYC).", "Together these used 24 vCPU-minutes."]}}